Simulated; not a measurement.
{"formula": "TiPt4Al3", "space_group": "Pmma", "property": "plasma frequency and Fermi velocity", "method": {"name": "r²SCAN", "program": "The DFT code and BoltzTraP2 26.3.1", "known_error": "In our tests on 28 metals, its plasma frequencies missed the measured ones by 13% in the median and were mostly too high, most of all in the magnets Fe and FeSn, at 1.7 and 2.6 times the measured."}, "notes": ["BoltzTraP2 interpolated the bands from 1044 irreducible k-points. The sums over the Fermi surface are at 300 K, without spin–orbit coupling. The plasma frequency is Drude's, unscreened. All electrons are taken to have one mean free path λ, which isn't calculated. Correlations that make electrons heavier are left out."], "structure": {"cell": {"a": 9.106, "b": 5.604, "c": 4.611}, "sites": [["Ti", "2a", 0, 0, 0], ["Pt", "4h", 0, 0.2512, 0.5], ["Pt", "4k", 0.25, 0.2495, 0.0905], ["Al", "2b", 0, 0.5, 0], ["Al", "2e", 0.25, 0, 0.5793], ["Al", "2f", 0.25, 0.5, 0.5892]], "relaxed_in": "r²SCAN", "starting_structure": "a calculated one from the Alexandria database"}, "values": {"plasma_frequency_eV": 3.09, "rms_fermi_velocity_1e5_m_per_s": 3.57, "resistivity_times_mean_free_path_1e-16_ohm_m2": 20.6, "lowest_plasma_frequency_eV": 2.17, "highest_plasma_frequency_eV": 3.54, "resistivity_times_mean_free_path_along_best_axis_1e-16_ohm_m2": 16.1, "resistivity_times_mean_free_path_along_worst_axis_1e-16_ohm_m2": 37.9}, "ground_state": {"method": "r²SCAN", "program": "dft", "energy_above_hull_meV_per_atom": 77, "magnetic_order": "none"}, "notes_on_the_results": {"notes": ["The plasma frequency is 3.54 eV along c, 3.39 along a and 2.17 along b, with a root mean square of 3.09. On their own k-mesh, these sums have 0.42 states per eV and atom at the Fermi level.", "The resistivity times λ is 16.1 × 10⁻¹⁶ Ω m² along c, 17.5 along a and 37.9 along b, with a harmonic mean of 20.6."]}, "run_times": {"this_property": ["r²SCAN single point with band energies, 8 runs (16 atoms, 180 k-points): from 13 s (bands at 69 k-points) to 76 s (bands at 320 k-points) on 16 vCPUs, summing to 4.5 min.", "BoltzTraP2, band interpolation and Boltzmann transport, 4 runs (16 atoms): from 3 s (8 bands, 69 irreducible k-points) to 10 s (8 bands, 1,044 irreducible k-points) on 4 vCPUs (AMD EPYC), summing to 22 s.", "Together these used 74 vCPU-minutes."]}}